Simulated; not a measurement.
{"formula": "AgAl3As2Te2", "space_group": "P-4m2", "property": "Seebeck coefficient against doping and temperature", "of": {"carriers": "holes"}, "method": {"name": "Boltzmann equation at a constant relaxation time, on r²SCAN's bands with spin–orbit coupling and without rVV10", "program": "The DFT code and BoltzTraP2 26.3.1", "known_error": "In our only tests with gaps over 1 eV in r²SCAN, on three oxides and TiCoSb, whose gaps reach 2.2 eV, it fell short of all 14 measured coefficients, typically by a third. Our checks add no k-points between the lines that a note describes, so a value can occasionally be off by several times what they show, above all where many bands cross near an edge, as in a supercell."}, "notes": ["Each mass is that of one parabolic band with as many holes and the same conductivity or Seebeck coefficient. Those are of the holes alone, and count the undoped crystal's own among them.", "While one sign of carrier conducts, the coefficient depends on how the relaxation time changes with energy, and not on its length. The second set of values has scattering in proportion to the density of states, which in doped crystals missed measurements by more, nearly always falling short, and sometimes had the wrong sign.", "The highest power factor is sought among the dopings of 10¹⁷ to 10²¹ per cm³ that give the coefficient the carriers' own sign, and leave the Fermi level within 0.5 eV of the gap.", "Doping only moves the Fermi level in the static crystal's bands, which is crude at 10²¹ per cm³. Phonon drag and polarons are left out, and whether the crystal can be so doped or so heated isn't calculated.", "The remaining notes are on the crystal's structure and ground state.", "r²SCAN+rVV10 puts Cu's and Ag's filled d levels too high, so such a compound's gap is typically 0.6 to 1.1 eV too narrow, and can close."], "caution": "Some of these results are doubtful; see the notes after them.", "values": {"net_doping_per_cm3": [1e+18, 1e+19, 1e+20, 1e+21], "seebeck_coefficient_microvolt_per_K": {"300 K": [655, 458, 263, 79], "600 K": [715, 516, 318, 118], "900 K": [685, 542, 343, 141]}, "seebeck_coefficient_with_scattering_by_density_of_states_microvolt_per_K": {"300 K": [512, 319, 164, 84], "600 K": [675, 478, 289, 134], "900 K": [394, 536, 345, 162]}, "seebeck_coefficient_by_axis_microvolt_per_K": {"a": {"300 K": [657, 459, 264, 79], "600 K": [716, 517, 319, 119], "900 K": [686, 542, 344, 142]}, "c": {"300 K": [621, 425, 244, 56], "600 K": [691, 492, 294, 89], "900 K": [654, 520, 322, 122]}}, "conductivity_over_relaxation_time_1e18_per_ohm_m_s": {"300 K": [0.039, 0.39, 3.8, 35], "600 K": [0.035, 0.35, 3.5, 32], "900 K": [0.034, 0.32, 3.2, 30]}, "conductivity_over_relaxation_time_by_axis_1e18_per_ohm_m_s": {"a": {"300 K": [0.056, 0.56, 5.6, 51], "600 K": [0.051, 0.51, 5.1, 47], "900 K": [0.05, 0.47, 4.7, 43]}, "c": {"300 K": [0.0039, 0.038, 0.35, 2.9], "600 K": [0.0028, 0.028, 0.28, 2.2], "900 K": [0.0025, 0.023, 0.23, 1.9]}}, "undoped_seebeck_coefficient_microvolt_per_K": {"600 K": -213, "900 K": -153}, "undoped_seebeck_coefficient_with_scattering_by_density_of_states_microvolt_per_K": {"600 K": -886, "900 K": -585}, "undoped_seebeck_coefficient_by_axis_microvolt_per_K": {"a": {"600 K": -220, "900 K": -148}, "c": {"600 K": 236, "900 K": -324}}, "undoped_conductivity_over_relaxation_time_1e18_per_ohm_m_s": {"600 K": 0.00019, "900 K": 0.013}, "undoped_conductivity_over_relaxation_time_by_axis_1e18_per_ohm_m_s": {"a": {"600 K": 0.00028, "900 K": 0.018}, "c": {"600 K": 9.5e-06, "900 K": 0.00095}}, "undoped_carriers_of_each_sign_per_cm3": {"600 K": 2000000000000000.0, "900 K": 1.4e+17}, "fermi_level_below_the_valence_band_top_eV": {"300 K": [-0.11, -0.05, 0.01, 0.11], "600 K": [-0.3, -0.18, -0.06, 0.1], "900 K": [-0.49, -0.32, -0.13, 0.08]}, "conductivity_mass_in_electron_masses": {"300 K": [0.72, 0.73, 0.74, 0.81], "600 K": [0.81, 0.81, 0.81, 0.88], "900 K": [0.88, 0.88, 0.88, 0.95]}, "seebeck_mass_in_electron_masses": {"300 K": [3.5, 3.5, 3.5, 2.7], "600 K": [2.8, 2.8, 2.7, 2.2], "900 K": [2.3, 2.3, 2.2, 1.9]}, "highest_power_factor_over_relaxation_time_1e10_W_per_m_K2_s": {"300 K": 34, "600 K": 53, "900 K": 64}, "doping_at_that_power_factor_per_cm3": {"300 K": 3e+20, "600 K": 5e+20, "900 K": 6e+20}, "seebeck_coefficient_at_that_power_factor_microvolt_per_K": {"300 K": 163, "600 K": 182, "900 K": 186}, "gap_of_these_bands_eV": 1.13}, "structure": {"cell": {"a": 4.123, "c": 12.369}, "sites": [["Ag", "1a", 0, 0, 0], ["Al", "1d", 0, 0, 0.5], ["Al", "2f", 0.5, 0.5, 0.2775], ["As", "2g", 0, 0.5, 0.3886], ["Te", "2g", 0, 0.5, 0.8522]], "relaxed_in": "r²SCAN+rVV10", "starting_structure": "a calculated one, made by putting other elements into a structure from the Materials Project or the Crystallography Open Database and relaxing it with the learned potential PET-OMat"}, "ground_state": {"method": "r²SCAN+rVV10", "program": "dft", "energy_above_hull_meV_per_atom": 32, "magnetic_order": "none"}, "notes_on_the_results": {"notes": ["The undoped crystal's own electrons and holes change the coefficient by 10 μV/K or more up to 10¹⁸ per cm³ at 900 K, and the second set's often at heavier doping and lower temperature too. Those values hang on the gap, and on giving electrons and holes the same relaxation time. r²SCAN usually makes a gap too narrow. HSE06 gives these bands a gap of 1.46 eV.", "The bands have a gap of 1.13 eV, against a gap of 1.17 eV without spin–orbit coupling.", "The sums count the calculated bands' states within 1.2 eV of the band edges, with BoltzTraP2's limit on the Fermi function's argument (fd._FD_XMAX) set to 60. For the second set, our script finds the mean squared velocity at each energy in bins of 0.005 meV, on up to eight randomly shifted k-meshes.", "BoltzTraP2 interpolated the bands from 466 k-points that symmetry leaves distinct, and misses further points near the edges by about 1 meV. The crystal's lattice planes lie up to 12.4 Å apart, so each k-point near a band edge was put on a line of 12 across the zone, at right angles to those planes. As a check, the sums were repeated with lines of half as many, and with a Fourier series that is smoother from one line to the next, each time with other random shifts. That changes the given tables of Seebeck coefficients and conductivities by 1% or less, with a coefficient's size taken as at least 86 μV/K and at most 500.", "The undoped values hang on the gap, and the coefficient above all on the assumption that electrons and holes have the same relaxation time. At 600 K they hold only for a perfect crystal, since a real one's defects can outnumber so few carriers. At 300 K so few carriers cross the gap that they aren't given.", "The values without an axis are for grains of all orientations side by side. It can conduct under 5% as well along c as it does at best, so the coefficient there is of little use, and a few carriers of the other sign can set it."]}, "run_times": {"this_property": ["r²SCAN single point, 2 runs (8 atoms): 10 s (50 k-points) and 10 s (243 k-points) on 4 vCPUs.", "r²SCAN single point with band energies, 2 runs (8 atoms, 50 k-points): 9 s (bands at 10 k-points) and 12 s (bands at 42 k-points) on 4 vCPUs (AMD EPYC).", "r²SCAN+SOC single point with band energies, 3 runs (8 atoms, 50 k-points): from 19 s (bands at 30 k-points) to 70 s (bands at 246 k-points) on 16 vCPUs (AMD EPYC), summing to 2.1 min.", "r²SCAN+SOC single point with band energies (8 atoms, 50 k-points, bands at 111 k-points): 2.4 min on 4 vCPUs (Intel Xeon).", "BoltzTraP2, band interpolation and Boltzmann transport, 3 runs (8 atoms, 14 bands): from 18 s to 22 s (both of those: 466 irreducible k-points) on 4 vCPUs (AMD EPYC), summing to 59 s.", "Together these used 50 vCPU-minutes."]}}